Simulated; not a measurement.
{"formula": "BaSnS3", "space_group": "C2/c", "property": "orbital make-up of the electronic states", "method": {"name": "r²SCAN+rVV10, with Löwdin's projections of the states", "program": "our DFT code", "known_error": "In our tests on 61 crystals, our DFT code and VASP agreed within 0.05 eV on a centre and 1 point on a share nine times in ten, but another choice of orbitals often changes a share by 10 to 60% of itself, and typically moves a centre by 0.1 eV, or by 0.3 for an early metal's d and 0.7 for a metal's p."}, "notes": ["Our DFT code projects the states on free atoms' orbitals, made orthogonal by Löwdin's method, and our own script averages over energy, so counts and shares are approximate.", "A shell's centre is the mean energy of the middle 80% of its filled states, over all its element's atoms, and its marks are the means around their 10% and 90% points. Its count includes its share of the bonds, so a formally empty shell has one too.", "Energies are from the valence-band top, and states are counted down to −17 eV. A shell may have gaps between its marks, so its centre is a mean and needn't be a level. Weight in a distant band can pull a mark far out, and the centre too.", "The shares of the highest filled and the lowest empty state are means over any states that are degenerate with them. Those within 0.3 eV can differ, since a flatter band nearby can outweigh that state.", "The rest of the states lies in shells that aren't named, such as most elements' outer s, or in no orbital, as between the atoms. Most metals' empty p shells aren't projected on, so their neighbours' counts and shares take in part of that weight.", "The empty d shell of Ba is projected on for the shares, and not for the counts.", "The d shell of Ba is wide enough to take in part of the neighbours' states, so its weight in the filled states can be too high.", "These states are calculated without spin–orbit coupling, which would split Ba 5p and Sn 5p.", "The remaining notes are on the crystal's structure and ground state.", "The gap in r²SCAN+rVV10 is typically 20 to 30% too narrow, by our tests."], "caution": "The crystal's structure or ground state is in some doubt; see the notes after the results.", "structure": {"cell": {"a": 6.785, "b": 11.913, "c": 6.452, "beta": 100.75}, "sites": [["Ba", "4e", 0, 0.3254, 0.25], ["Sn", "4a", 0, 0, 0], ["S", "4e", 0, 0.8316, 0.25], ["S", "8f", 0.2407, 0.4179, 0.6836]], "relaxed_in": "r²SCAN+rVV10", "starting_structure": "a calculated one from the Open Quantum Materials Database"}, "values": {"filled_shells": {"Ba 5p": {"electrons_per_atom": 6.0, "centre_eV": -12.51, "lower_mark_eV": -13.1, "upper_mark_eV": -11.7}, "Sn 5s": {"electrons_per_atom": 1.2, "centre_eV": -7.99, "lower_mark_eV": -13.9, "upper_mark_eV": -5.5}, "Sn 5p": {"electrons_per_atom": 2.0, "centre_eV": null, "lower_mark_eV": null, "upper_mark_eV": -2.5}, "S 3p": {"electrons_per_atom": 4.9, "centre_eV": -2.01, "lower_mark_eV": -4.7, "upper_mark_eV": -0.6}}, "shares_within_0.3_eV_of_the_valence_band_top_percent": {"S 3p": 94, "Ba 5d": 2, "Sn 5s": 1, "Sn 5p": 1, "the rest": 2}, "shares_within_0.3_eV_of_the_conduction_band_bottom_percent": {"S 3p": 42, "Sn 5s": 37, "Ba 5d": 15, "Sn 5p": 1, "the rest": 5}, "shares_of_the_highest_filled_state_percent": {"S 3p": 97, "Ba 5d": 1, "the rest": 2}, "shares_of_the_lowest_empty_state_percent": {"S 3p": 38, "Sn 5s": 37, "Ba 5d": 20, "Sn 5p": 1, "the rest": 4}}, "ground_state": {"method": "r²SCAN+rVV10", "program": "our DFT code", "energy_above_hull_meV_per_atom": 60, "magnetic_order": "none"}, "notes_on_the_results": {"notes": ["Part of Sn 5p lies far down, among the s bands, which pull its lower mark down to −13.1 eV, and can pull its centre too, which comes out at −6.40 eV, so neither is given as a value.", "The highest energy at which Ba 5p holds most of the states is −12.12 eV, with no empty range between that and the next filled states.", "The remaining notes are on the crystal's structure and ground state.", "The crystal lies 60 meV per atom above another structure of this formula, one from the Materials Project in space group Pnma."]}, "run_times": {"this_property": ["Our DFT code, r²SCAN+rVV10 single point with density of states, 2 runs (10 atoms, 100 k-points, 900-point k-mesh for the density of states): 30 to 32 s each on 16 vCPUs (AMD EPYC).", "Of these, the runs added for the analysis of the shells (methods run: r²SCAN+rVV10) used 8.0 vCPU-minutes.", "Of these, the runs added for the analysis of the band edges (methods run: r²SCAN+rVV10) used 8.5 vCPU-minutes.", "A calculation may also rest on runs that weren't added for it."]}}